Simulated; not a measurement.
{"formula": "Ce3Ni6Si2", "space_group": "Im-3m", "property": "magnetic ground state among collinear orders", "method": {"name": "r²SCAN", "program": "dft", "known_error": "On compounds of Ce, Yb and the actinides in our tests, it told rightly whether a magnet has a net moment or is an antiferromagnet in 29 of 41, and gave moments to 30 of 43 that have no magnetic order. Its competing phases and elements may have used any of our builds. Put on one zero, their energies agreed within 0.13 meV per atom in nine of ten, but about one magnetic run in fifty ended in another state."}, "notes": ["The moments are spins alone, and a site's is that within a sphere whose radius is about 0.4 of its atom's shortest bond.", "The polarisation is averaged over about 0.1 eV.", "Moments that are too large can reverse the polarisation's sign, as they do in iron.", "r²SCAN leaves the 4f electron of trivalent Ce at the Fermi level, which can make an insulator a metal. A partly filled 4f shell has several states in r²SCAN, and a calculation can end in one that is up to 0.1 eV per atom above the lowest.", "In our tests r²SCAN made most magnetic metals' net moments too large, a few by over half. A weak moment can be several times too large, and even a large one may not be real.", "The moment on Ce is the spin alone, without the orbital moment, which opposes the spin and is usually larger."], "caution": "Some of these results are doubtful; see the notes after them.", "structure": {"cell": {"a": 8.77}, "sites": [["Ce", "12e", 0.2821, 0, 0], ["Ni", "24h", 0, 0.3361, 0.3361], ["Si", "8c", 0.25, 0.25, 0.25]], "relaxed_in": "r²SCAN", "starting_structure": "a measured one from the Crystallography Open Database"}, "values": {"magnetic_order": "ferromagnetic", "kind_of_order_is_decided_in_this_method": true, "net_moment_μB_per_formula_unit": 2.99, "magnetisation_T": 0.21, "site_moments_μB": {"Ce": 0.48, "Ni": 0.17}, "spin_polarisation_at_fermi_level_percent": 91, "list_of_orders": [{"order": "parallel spins", "energy_meV_per_magnetic_atom": 0}, {"order": "Ce opposed to Ni (spins opposed in none of the Ce–Ce pairs at 3.50 Å, none at 5.15 Å and all of the Ce–Ni pairs at 2.79 Å)", "energy_meV_per_magnetic_atom": 19.6}, {"order": "spins opposed in half of the Ce–Ce pairs at 3.50 Å and half at 5.15 Å (no moment on Ni)", "energy_meV_per_magnetic_atom": 36}]}, "ground_state": {"method": "r²SCAN", "program": "dft", "energy_above_hull_meV_per_atom": 26}, "notes_on_the_results": {"notes": ["By their coarse meshes of k-points, the list's energies can be several meV off.", "This is the lowest state found from 14 collinear starts. The list's distances and energies, per Ce, are from rougher runs with fewer k-points, on the structure relaxed from parallel spins. With the full k-points, and relaxed only where that promised a gain, the best other state lies 19.4 meV per Ce higher. The list leaves out further states, from +44 up."]}}